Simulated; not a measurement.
{"formula": "Ti2NbSn", "space_group": "Cmcm", "property": "relaxed structure and formation energy", "method": {"name": "r²SCAN", "program": "dft", "known_error": "On alloys and other crystals with few anions or none in our tests, it missed measured formation enthalpies by 0.05 eV per atom and volumes by 1.5% on average. Its competing phases and elements may have used any of our builds. Put on one zero, their energies agreed within 0.13 meV per atom in nine of ten, but about one magnetic run in fifty ended in another state."}, "notes": ["A learned potential took the relaxation's first steps, and DFT finished it. No distortion of lower symmetry was looked for, except any that an order of spins or orbitals brings, so the crystal may be unstable against one.", "The values with spin–orbit coupling rest on a further run, with no atom moved. All the others leave it out.", "The hull is built from a list of measured and predicted phases of these elements, in the same method. Most of those were relaxed by a learned potential and then loosely by DFT, which in a few left the potential's cell as it was.", "In our tests the cohesive energies of 22 transition metals missed by 0.4 eV per atom on average, and a compound carries its elements' errors in proportion.", "The states at the Fermi level are averaged over about 0.1 eV.", "The formation energy is relative to ω-Ti (lower in r²SCAN than its usual form), bcc Nb and grey Sn.", "Our list of phases has no other structure of this formula, so none was compared.", "r²SCAN puts grey tin, the reference for Sn, about 0.1 eV per atom too far below white tin, the metal (against the real difference in Mehl et al., arXiv:2010.07168). So a metal's formation energy can be about 0.1 eV too high for each Sn atom, as our fit to measured intermetallics also finds, with a wide scatter. That changes its energy above the hull only where elemental Sn is a competing phase."], "values": {"formation_energy_eV_per_atom": -0.358, "energy_above_hull_meV_per_atom": 0, "cohesive_energy_eV_per_atom": 5.12, "band_gap_eV": 0.0, "states_at_fermi_level_per_eV_per_atom": 0.87, "unenhanced_sommerfeld_coefficient_mJ_per_K2_per_mol_of_atoms": 2.06, "density_g_per_cm3": 7.09, "volume_Å3_per_atom": 17.98, "magnetic_order": "none", "formation_energy_with_spin_orbit_eV_per_atom": -0.358, "band_gap_with_spin_orbit_eV": 0.0, "states_at_fermi_level_with_spin_orbit_per_eV_per_atom": 0.88, "dimensions_of_bonding": 3, "is_polar": false, "nearest_neighbours_Å": {"Ti–Nb": 2.76, "Ti–Sn": 2.82}, "neighbours": {"Ti": "4 Nb (1 at 2.76, 2 at 2.86 and 1 at 3.02 Å), 4 Sn (1 at 2.82, 2 at 2.89 and 1 at 2.96 Å) and 4 Ti (2 at 3.09, 1 at 3.11 and 1 at 3.13 Å) [anticuboctahedron]", "Nb": "8 Ti (2 at 2.76, 4 at 2.86 and 2 at 3.02 Å), 4 Sn at 3.13 Å and 2 Nb at 3.50 Å", "Sn": "8 Ti (2 at 2.82, 4 at 2.89 and 2 at 2.96 Å) and 4 Nb at 3.13 Å [anticuboctahedron]"}, "shortest_distances_of_other_pairs_Å": {"Sn–Sn": 3.87}, "lowest_mixture_of_other_formulas": [{"formula": "Ti3Sn", "space_group": "Pm-3n", "share_of_atoms": 0.5, "formation_energy_eV_per_atom": -0.344, "structure_is_by_analogy": true}, {"formula": "TiNb12Sn3", "space_group": "Pmmm", "share_of_atoms": 0.286, "formation_energy_eV_per_atom": -0.191, "structure_is_from": "Alexandria"}, {"formula": "Ti3NbSn2", "space_group": "P-3m1", "share_of_atoms": 0.214, "formation_energy_eV_per_atom": -0.379, "structure_is_by_analogy": true}], "energy_above_that_mixture_meV_per_atom": -51}, "structure": {"cell": {"a": 6.238, "b": 9.73, "c": 4.741}, "sites": [["Ti", "8g", 0.2507, 0.1015, 0.25], ["Nb", "4c", 0, 0.8675, 0.25], ["Sn", "4c", 0, 0.3426, 0.25]], "relaxed_in": "r²SCAN", "before_relaxation": {"source": "a calculated one from the Open Quantum Materials Database", "space_group": "Cmcm", "cell": {"a": 6.271, "b": 9.744, "c": 4.703}, "sites": [["Ti", "8g", 0.2487, 0.1014, 0.25], ["Nb", "4c", 0, 0.8685, 0.25], ["Sn", "4c", 0, 0.3434, 0.25]]}}, "notes_on_the_results": {"notes": ["The relaxed crystal is itself among the listed phases, one from OQMD.", "No lower state came from starting with parallel or opposed spins."]}, "run_times": {"relaxation_and_ground_state": ["The learned potential PET-MAD, first guess at the structure, which DFT may not use (8 atoms): 11 s on 4 vCPUs (AMD EPYC).", "r²SCAN single point, 11 runs (8 atoms): from 8 s (216 k-points, light settings) to 23 s (216 k-points, spin-polarised, light settings) on 4 vCPUs, summing to 3.1 min.", "r²SCAN single point (8 atoms, 216 k-points, spin-polarised, light settings): 3 s on one H100 GPU.", "r²SCAN single point, 4 runs: from 5 s (8 atoms, 672 k-points) to 13 s (16 atoms, 108 k-points, spin-polarised, light settings) on 16 vCPUs (AMD EPYC), summing to 37 s.", "r²SCAN relaxation (8 atoms, 256 k-points, 5 steps): 12 s on 16 vCPUs (AMD EPYC).", "r²SCAN single point with band energies (8 atoms, 336 k-points, bands at 274 k-points): 21 s on 4 vCPUs (Intel Xeon 6975P-C).", "r²SCAN single point with density of states (8 atoms, 126 k-points, 1,008-point k-mesh for the density of states): 15 s on 4 vCPUs (Intel Xeon 6975P-C).", "r²SCAN+SOC single point with density of states (8 atoms, 126 k-points, 1,008-point k-mesh for the density of states): 3 s on one H100 GPU.", "Together these used 29 vCPU-minutes and 6 s of an H100."]}}